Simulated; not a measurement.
{"material": "amorphous Si₃₁In₁₁Te₅₈", "family": "selector and phase-change alloys", "design": {"base": "Te", "second": "In", "second_percent": 11, "third": "Si", "third_percent": 31, "fourth": null, "fourth_percent": 0}, "nominal_atomic_percent": {"In": 11.0, "Si": 31.0, "Te": 58.0}, "method": "A learned potential (a NEP) cooled 6 melts of about 100 atoms (starting temperature 1200 K) at 0.7 K/ps, under 0.3 GPa, and another, PET-MAD, annealed them. r²SCAN+rVV10 then relaxed each glass's atoms and volume at 0 K. The melts were cooled under a load, which was chosen to bring six trial glasses near their measured densities. So fast a quench leaves more disorder than a real glass has, and the composition may really crystallise or unmix. VASP then calculated the cells in r²SCAN+rVV10 at one k-point, without spin. A cell counts as relaxed if no force is over 0.15 eV/Å. A learned potential proposes how the ions follow a strain or a field, and directions in which it slides are pinned. That can leave one cell's modulus a fifth too high. The moduli are Voigt's averages, an upper bound. Neighbours are counted within 0.4 Å of the sum of their covalent radii but not across four-membered rings, and their means are over the atoms. The mean bond length averages each kind of bond's median. The formation energy is from the elements' crystals and molecules, whose runs had their own cutoff and k-meshes, with no correction. The electrons' responses are plain r²SCAN's. The spectrum is of independent electrons on a finer mesh, with the empty bands raised by HSE06's shift. Tauc's line is fitted where α is 100,000 to 400,000 per cm. The index is at 1550 nm, from that spectrum alone. The index leaves out the defects' absorption, below the Tauc gap or under 0.25 eV in r²SCAN. A nearly gapless cell's index can be a fifth from the others'.", "check_against_measurements": {"summary": "Against measurements on chalcogenide films and glasses, this method's mean error, and its root-mean-square error in a change, were: density 3% low and 4% (32 cases, and 1 with no value); Young's modulus 14% low and 20% (32 cases); index 7% high and 11% (18 cases); dielectric constant κ 4% high and 24% (8 cases, and 2 with no value); Tauc gap 22% low and 29% (27 cases). Over amorphous materials of all sorts, they were 1% high and 2% for 50 bond lengths, and 1% high and 13% for 53 coordination numbers. Between like materials the Tauc gap did no better than predicting no change. There were too few cases to judge dielectric constant κ. No formation energy or thermal conductivity was compared.", "properties": {"density": {"bar": "met", "least_change_taken_as_resolved": "10%"}, "Young's modulus": {"bar": "missed, with an error in a change of 20%, against a bar of 13% and 44% for predicting no change", "least_change_taken_as_resolved": "22%"}, "refractive index": {"bar": "missed, with an error in a change of 11%, against a bar of 3.5% and 22% for predicting no change", "least_change_taken_as_resolved": "13%"}, "mean bond length": {"bar": "missed, with an error in a change of 2.7% among films, against a bar of 2% and 22% for predicting no change", "least_change_taken_as_resolved": "4%"}, "mean coordination number": {"bar": "missed, with an error in a change of 13% (15% among films), against a bar of 10% and 69% for predicting no change", "least_change_taken_as_resolved": "17%"}}, "failed": {"Tauc gap, between like materials": "an error in a change of 29%, against a bar of 9% and 24% for predicting no change"}}, "remarks": ["Tauc's line is fitted to the cells' mean r²SCAN spectrum of independent electrons, raised by that much, where α is 100,000 to 400,000 cm⁻¹."], "density_g_per_cm3": {"mean": 4.657, "standard_error": 0.033, "cells": 6}, "youngs_modulus_gpa": {"mean": 22.583, "standard_error": 1.197, "cells": 6}, "refractive_index": {"mean": 3.103, "standard_error": 0.006, "cells": 4}, "static_dielectric_constant": {"mean": 12.122, "standard_error": 0.207, "cells": 3}, "tauc_gap_ev": {"mean": 1.118, "standard_error": 0.039, "cells": 4}, "mean_coordination": {"mean": 2.884, "standard_error": 0.023, "cells": 6}, "mean_bond_length_angstrom": {"mean": 2.6, "standard_error": 0.001, "cells": 6}, "formation_energy_ev_per_atom": {"mean": -0.058, "standard_error": 0.003, "cells": 6}, "reuss_lower_bound_on_youngs_modulus_gpa": 20.87, "neighbours": {"In": {"In": {"number": 0.061, "median_distance_angstrom": 2.899}, "Si": {"number": 0.045, "median_distance_angstrom": 2.632}, "Te": {"number": 3.364, "median_distance_angstrom": 2.859}}, "Si": {"Si": {"number": 1.168, "median_distance_angstrom": 2.356}, "Te": {"number": 2.811, "median_distance_angstrom": 2.537}}, "Te": {"In": {"number": 0.642, "median_distance_angstrom": 2.859}, "Si": {"number": 1.503, "median_distance_angstrom": 2.537}, "Te": {"number": 0.035, "median_distance_angstrom": 2.799}}}, "spectrum": {"note": "Near and below the gap it includes the defect states that so fast a quench leaves.", "photon_energy_ev": [0.1, 0.6, 1.1, 1.6, 2.1, 2.6, 3.1, 3.6, 4.1], "epsilon_2": [0.0, 2.742, 0.541, 2.194, 4.828, 7.191, 8.856, 9.951, 10.579]}, "notes_on_the_results": {"remarks": ["Cell 1 gave no response to a field. Its gap in r²SCAN is under 0.25 eV, which is too narrow for a finite field.", "HSE06's highest filled and lowest empty levels at Γ, which may be a defect's, lie 0.20, 1.06, 1.06, 1.14 eV apart in the cells. It puts the six levels on each side of the gap 0.37 eV further apart, on average, than r²SCAN does.", "The cells' own indices are 3.107, 3.119, 3.090, 3.097, and those cells' mean density is 4.645 g/cm³."]}, "run_times": ["melt and quench on a learned NEP in LAMMPS, and an anneal on PET-MAD-S 1.6, 6 runs (96 to 104 atoms): 879 to 958 s each on 4 vCPUs (AMD EPYC).", "r²SCAN+rVV10 relaxation in VASP, 6 runs (96 to 104 atoms): 585 to 1,510 s each on 16 vCPUs (AMD EPYC, Intel Xeon).", "r²SCAN response to a field in VASP, with no result: 87 s on 16 vCPUs (AMD EPYC).", "r²SCAN+rVV10 elastic constants in VASP, 6 runs (96 to 104 atoms): 825 to 1,290 s each on 16 vCPUs (AMD EPYC, Intel Xeon).", "HSE06 levels in VASP, 4 runs (96 to 104 atoms): 154 to 250 s each on 16 vCPUs (AMD EPYC).", "r²SCAN optical spectrum in VASP, 4 runs (96 to 104 atoms): 390 to 591 s each on 16 vCPUs (AMD EPYC, Intel Xeon).", "r²SCAN response to a field in VASP, 3 runs (96 to 104 atoms): 906 to 2,755 s each on 16 vCPUs (AMD EPYC, Intel Xeon).", "r²SCAN+rVV10 force constants in VASP, 3 runs (96 to 104 atoms): 577 to 833 s each on 16 vCPUs (AMD EPYC, Intel Xeon)."]}